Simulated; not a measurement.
{"formula": "CaSc2Se4", "space_group": "Cmcm", "property": "orbital make-up of the electronic states", "method": {"name": "r²SCAN, with Löwdin's projections of the states", "program": "our DFT code", "known_error": "In our tests on 61 crystals, our DFT code and VASP agreed within 0.05 eV on a centre and 1 point on a share nine times in ten, but another choice of orbitals often changes a share by 10 to 60% of itself, and typically moves a centre by 0.1 eV, or by 0.3 for an early metal's d and 0.7 for a metal's p."}, "notes": ["Our DFT code projects the states on free atoms' orbitals, made orthogonal by Löwdin's method, and our own script averages over energy, so counts and shares are approximate.", "A shell's centre is the mean energy of the middle 80% of its filled states, over all its element's atoms, and its marks are the means around their 10% and 90% points. Its count includes its share of the bonds, so a formally empty shell has one too.", "Energies are from the valence-band top, and states are counted down to −17 eV. A shell may have gaps between its marks, so its centre is a mean and needn't be a level. Weight in a distant band can pull a mark far out, and the centre too.", "The shares of the highest filled and the lowest empty state are means over any states that are degenerate with them. Those within 0.3 eV can differ, since a flatter band nearby can outweigh that state.", "The rest of the states lies in shells that aren't named, such as most elements' outer s, or in no orbital, as between the atoms. Most metals' empty p shells aren't projected on, so their neighbours' counts and shares take in part of that weight.", "The empty d shell of Ca is projected on for the shares, and not for the counts.", "The d shells of Ca and Sc are wide enough to take in part of the neighbours' states, so their weight in the filled states can be too high.", "These states are calculated without spin–orbit coupling, which would split Se 4p."], "caution": "The crystal's structure or ground state is in some doubt; see the notes after the results.", "values": {"filled_shells": {"Sc 3d": {"electrons_per_atom": 1.6, "centre_eV": null, "lower_mark_eV": null, "upper_mark_eV": -1.3}, "Se 4p": {"electrons_per_atom": 4.9, "centre_eV": -2.38, "lower_mark_eV": -4.0, "upper_mark_eV": -0.9}}, "shares_within_0.3_eV_of_the_valence_band_top_percent": {"Se 4p": 92, "Sc 3d": 5, "Ca 3d": 2, "the rest": 2}, "shares_within_0.3_eV_of_the_conduction_band_bottom_percent": {"Sc 3d": 81, "Se 4p": 8, "Ca 3d": 6, "the rest": 6}, "shares_of_the_highest_filled_state_percent": {"Se 4p": 96, "Ca 3d": 1, "Sc 3d": 1, "the rest": 2}, "shares_of_the_lowest_empty_state_percent": {"Sc 3d": 80, "Ca 3d": 9, "Se 4p": 6, "the rest": 5}}, "structure": {"cell": {"a": 3.895, "b": 12.786, "c": 13.386}, "sites": [["Ca", "4c", 0, 0.1127, 0.25], ["Sc", "8f", 0, 0.3657, 0.0688], ["Se", "4a", 0, 0, 0], ["Se", "4c", 0, 0.4468, 0.25], ["Se", "8f", 0, 0.2714, 0.6144]], "relaxed_in": "r²SCAN", "starting_structure": "a calculated one from the Alexandria database"}, "ground_state": {"method": "r²SCAN", "program": "our DFT code", "energy_above_hull_meV_per_atom": 26, "magnetic_order": "none"}, "notes_on_the_results": {"notes": ["Part of Sc 3d lies far down, among the s bands, which pull its lower mark down to −8.5 eV, and can pull its centre too, which comes out at −2.68 eV, so neither is given as a value.", "The remaining notes are on the crystal's structure and ground state.", "Another structure of this formula, one built by analogy with a form of CaSc₂S₄, in space group Pnma, lies 12 meV per atom below the crystal.", "At its size, the gap in r²SCAN is typically 20 to 40% too narrow, by our tests, and can be under half the real one."]}, "run_times": {"this_property": ["Our DFT code, r²SCAN single point with density of states, 2 runs (14 atoms, 192 k-points, 1,125-point k-mesh for the density of states): 44 to 47 s each on 16 vCPUs (AMD EPYC).", "Of these, the runs added for the analysis of the shells (methods run: r²SCAN) used 13 vCPU-minutes.", "Of these, the runs added for the analysis of the band edges (methods run: r²SCAN) used 12 vCPU-minutes.", "A calculation may also rest on runs that weren't added for it."]}}